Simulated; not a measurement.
{"molecule": "RuCl(CO)4", "what": "The cross section and rate for the ionisation of tetracarbonylchlororuthenium by electrons, with its polarisability, in the gas", "formula": "C4ClO4Ru", "ligands": {"CO": "carbonyl"}, "about": "Each species is calculated as one molecule in vacuum, in its lowest form found. Molecules are chosen to fill series, and some have never been made.", "series": ["The ions of MCl(CO)4, in the gas", "The ions of Ru(CO)4X, in the gas", "The ions of RuClₙ(CO)4, in the gas", "The ions of RuCl(CO)ₙ, in the gas"], "method": {"structure": "The lowest form found of the neutral, a doublet, from starts that the learned potential OrbMol-v2 proposed. It was relaxed in ωB97X-D3(BJ), in PySCF.", "cross_section": "The binary-encounter-Bethe (BEB) model of Kim and Rudd (Phys. Rev. A 50, 3954), a formula with no fitted constant, on the binding and kinetic energies of Hartree–Fock orbitals from PySCF 2.15.1. Those are in def2-TZVP. The level with the largest share (95%) of the orbital that ωB97X-D3(BJ)'s ion lacks is moved to ωB97M-V's vertical ionisation energy, as is any that lies above that, and the others keep Hartree–Fock's energies, which are often too deep. The rates depend strongly on those levels, so they're rougher than the peak. It's the total over all the ions that a collision gives, but leaves out excitation followed by autoionisation. Orbitals of like energies are listed together. Atoms beyond Ne have that basis uncontracted, and SBKJC core potentials, after Huo and Kim (Chem. Phys. Lett. 319, 576). Ionisation from those cores is left out.", "on_G₀W₀'s_levels": "The same sum, on ωB97X-D3(BJ)'s orbitals in that basis, with their binding energies from PySCF's G₀W₀ (density-fitted, by analytic continuation), and with no level moved. Each estimates a band of the photoelectron spectrum, without spin–orbit coupling, though beyond about 20 eV a real band often breaks up into satellites. Levels that DFT puts deeper than 40 eV only keep DFT's energies, and are marked so. A level's make-up is Löwdin's, in the free atoms' orbitals. Each spin has levels of its own, which only roughly stand for the ion's multiplets.", "dipole_and_polarisability": "ωB97M-V without its VV10 term, in PySCF, with all electrons in x2c-TZVPPall and diffuse functions. The polarisability is the electronic part alone, from the dipole in small static fields."}, "checks_against_measurements": ["On 1 measured peak cross section of a transition metal's compound, BEB on Hartree–Fock's levels is off by 0.30 Å² (2.0%), but that is too few to judge. BEB on G₀W₀'s levels is off by 9.7%.", "The rates, and the cross sections away from the peak, aren't checked.", "On 23 measured first photoelectron bands of transition metals' compounds (mostly closed shells), G₀W₀ is off by a mean of 0.25 eV (2.6%) and at most 0.7 eV, which passes the limit of 5% that was set beforehand. Their deeper levels aren't checked.", "On 16 measured polarisabilities (of hydrides, halides, three metallocenes and OsO4), ωB97M-V is off by a mean of 0.31 Å³ (3.6%), which passes the limit of 6% that was set beforehand, as do its trends. It had no case like this one, so this counts as unchecked."], "vertical_ionisation_energy_eV": {"ωB97M-V": 7.86, "PBE0-D3(BJ)": 7.98, "r²SCAN-D4": 8.0, "B2GP-PLYP-D3(BJ)": 8.0}, "Hartree–Fock_orbitals_[binding_eV,kinetic_eV,electrons]": [[9.1, 51.4, 1, "moved to the ionisation energy"], [10.5, 35.1, 2], [10.7, 31.5, 1], [10.7, 37.1, 1], [11.8, 30.0, 1], [12.2, 29.0, 1], [12.2, 62.0, 1], [12.5, 61.5, 1], [12.9, 45.8, 1], [13.0, 53.1, 1], [13.2, 49.9, 1], [13.5, 58.0, 1], [17.4, 51.6, 2], [18.2, 53.5, 10], [18.8, 51.2, 9], [19.1, 52.4, 1], [19.8, 50.7, 2], [22.8, 70.4, 6], [23.2, 63.7, 2], [27.5, 15.0, 2], [42.1, 78.1, 8], [61.0, 59.7, 3], [62.4, 59.7, 3], [89.1, 37.2, 2], [310.7, 436.2, 8], [563.1, 794.4, 8]], "BEB_cross_section_Å²": {"8 eV": 0.0108, "10 eV": 0.184, "12 eV": 0.667, "15 eV": 2.12, "20 eV": 4.73, "30 eV": 10.2, "50 eV": 15.4, "70 eV": 17.1, "100 eV": 17.4, "200 eV": 14.7, "500 eV": 9.11, "1000 eV": 5.65}, "its_peak": {"eV": 90, "Å²": 17.4}, "BEB_rate_coefficient_for_Maxwellian_electrons_m³_per_s": {"kT = 2 eV": {"value": 4.1e-16, "with_the_methods'_highest_and_lowest_ionisation_energies": [3.9e-16, 4.1e-16]}, "kT = 3 eV": {"value": 3e-15, "with_the_methods'_highest_and_lowest_ionisation_energies": [2.9e-15, 3e-15]}, "kT = 5 eV": {"value": 1.9e-14, "with_the_methods'_highest_and_lowest_ionisation_energies": [1.9e-14, 1.9e-14]}, "kT = 10 eV": {"value": 1e-13, "with_the_methods'_highest_and_lowest_ionisation_energies": [1e-13, 1e-13]}}, "on_G₀W₀'s_levels": {"G₀W₀_levels_[binding_eV,kinetic_eV,electrons,make-up]": [[7.8, 53.1, 1, "38% Ru 4d"], [9.6, 37.7, 2, "68% Cl 3p, 22% Ru 4d"], [9.8, 34.9, 1, "79% Cl 3p"], [9.8, 41.3, 1, "54% Cl 3p, 28% Ru 4d"], [10.4, 62.2, 1, "75% Ru 4d"], [10.7, 61.9, 1, "73% Ru 4d"], [10.9, 34.1, 1, "64% Cl 3p, 20% Ru 4d"], [11.3, 31.9, 1, "69% Cl 3p"], [11.4, 53.7, 2, "58% Ru 4d"], [11.5, 41.1, 1, "49% Cl 3p, 39% Ru 4d"], [11.6, 44.4, 1, "47% Ru 4d, 41% Cl 3p"], [15.2, 52.4, 2, "36% C 2s, 28% C 2p"], [16.2, 54.5, 2, "39% O 2p, 22% C 2p"], [16.6, 55.1, 8, "62% O 2p, 27% C 2p"], [16.9, 52.7, 8, "56% O 2p, 31% C 2p"], [17.1, 50.6, 2, "57% O 2p, 34% C 2p"], [17.3, 56.8, 2, "38% O 2p"], [19.7, 69.6, 6, "50% O 2p, 21% C 2s"], [20.0, 60.5, 2, "33% O 2p, 28% C 2s"], [23.2, 15.2, 2, "91% Cl 3s"], [35.8, 79.3, 8, "57% O 2s"], [54.8, 60.1, 6, "98% Ru 4p", "DFT's"], [78.2, 37.5, 2, "94% Ru 4s", "DFT's"], [284.0, 435.4, 8, "99% C 1s", "DFT's"], [526.2, 793.7, 8, "100% O 1s", "DFT's"]], "BEB_cross_section_Å²": {"8 eV": 0.0118, "10 eV": 0.258, "12 eV": 1.21, "15 eV": 3.12, "20 eV": 6.79, "30 eV": 13.2, "50 eV": 18.9, "70 eV": 20.6, "100 eV": 20.6, "200 eV": 17.2, "500 eV": 10.5, "1000 eV": 6.47}, "its_peak": {"eV": 84, "Å²": 20.8}, "BEB_rate_coefficient_for_Maxwellian_electrons_m³_per_s": {"kT = 2 eV": 6.2e-16, "kT = 3 eV": 4.4e-15, "kT = 5 eV": 2.7e-14, "kT = 10 eV": 1.4e-13}, "agreement": "Its first level, at 7.85 eV, is within 1% of ωB97M-V's vertical ionisation energy. Its peak is 19% above that on Hartree–Fock's levels, and its rate at kT = 3 eV is 49% above theirs."}, "in_ωB97M-V": {"dipole_moment_D": 3.48, "mean_polarisability_Å³": 16.5}, "atoms_in_ωB97X-D3(BJ)_Å": "Ru 0.000 0.000 0.000; Cl -0.838 0.962 1.991; C 0.745 -0.276 -1.727; O 1.189 -0.447 -2.759; C -0.248 -1.885 0.436; O -0.381 -2.987 0.657; C 1.776 0.183 0.833; O 2.772 0.282 1.355; C -1.808 0.292 -0.726; O -2.863 0.453 -1.094", "run_times": ["ωB97X-D3(BJ) relaxations of a neutral species, with its vibrations, and its single points in four functionals and with spin–orbit coupling, and its ions at that structure, its Hartree–Fock orbitals and its dipole in small fields, in PySCF (10 atoms): 3,590 s on 8 vCPUs (AMD EPYC).", "ωB97X-D3(BJ) single points of a neutral and its cation, with the neutral's Hartree–Fock orbitals and G0W0 levels, in PySCF (10 atoms): 342 s on 8 vCPUs (Intel Xeon)."]}